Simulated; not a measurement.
{"material": "Cu₂Al₃", "family": "alloyed compounds of solder joints and wire bonds", "design": {"compound": "Cu2Al3", "pad_additive": "none", "pad_percent": 20, "solder_additive": "none", "solder_percent": 30}, "formula": "Cu2Al3", "started_from": "a structure of the plain compound from a list of calculated crystals, which a learned potential may have relaxed", "space_group_of_that_start": "P-3m1", "method": "r²SCAN, at 0 K, with the cell and atoms relaxed and without spin–orbit coupling", "check_against_measurements": {"summary": "For plain compounds the change of volume passed its check against diffraction, where differences between two missed by 1.6 percentage points (root mean square, 106 crystals), or 2.1 for those of Fe and Co (19). So did an additive's effect on it in alloys without Fe or Co, missing by 0.8 in 10 series. The heat was compared with calorimetry on 52 crystals, and on 11 additions, whose effects it missed by 3.7 kJ for each mole of atoms, against a bar of 2.5, and the energy above rivals is unchecked.", "properties": {"change of volume": {"bar": "missed, with an error in an additive's effect of 1.01 percentage points in alloys with Fe or Co, the only ones that missed, against a bar of 1 and 1.7 for predicting no change", "least_change_taken_as_resolved": "2.2 percentage points"}, "heat of reaction": {"bar": "missed, with an error in a change of 11 kJ for each mole of atoms, against a bar of 8 and 27 for predicting no change", "least_change_taken_as_resolved": "11.1 kJ/mol of atoms"}}}, "warnings": "The compound is in the lowest of the ordered structures that were tried, which isn't always the one that is known, and it may form only when hot or under pressure. Most measured compounds of Cu, Ni, Fe and Co give out more heat than is calculated, so a positive heat needn't mean that one doesn't form. The rivals are the elements and a list of binary compounds, calculated in the same way, with no solid solutions or ternary compounds. Phonons aren't tested.", "volume_change_on_forming_from_the_solid_elements_percent": 2.93, "heat_of_formation_kJ_per_mole_of_atoms": -18.62, "energy_above_its_rivals_kJ_per_mole_of_atoms": -0.18, "rivals_lowest_mixture_by_shares_of_the_atoms": {"CuAl": 0.4, "CuAl2": 0.6}, "largest_move_of_an_atom_on_relaxing_angstrom": 0.02, "largest_strain_of_the_cells_shape_percent": 0.1, "passes_the_test_of_stability": true, "test_of_stability": "On relaxing, no atom moves by over 0.6 Å and the cell's shape strains by at most 12%. The crystal also lies at most 5 kJ for each mole of atoms above its rivals, or, if the compound without additives already lies above its own rivals, at most 5 kJ more than that.", "volume_cubic_angstrom_per_atom": 14.537, "density_g_per_cm3": 4.753, "structure_before_relaxing": {"cell_angstrom": [[4.1355, 0.0, 0.0], [-2.0678, 3.5815, 0.0], [0.0, 0.0, 5.0276]], "symbols": ["Al", "Al", "Al", "Cu", "Cu"], "fractional_positions": [[0.0, 0.0, 0.0], [0.33333, 0.66667, 0.35254], [0.66667, 0.33333, 0.64746], [0.33333, 0.66667, 0.84316], [0.66667, 0.33333, 0.15684]]}, "structure_after_relaxing": {"cell_angstrom": [[4.1005, -0.0, 0.0], [-2.0502, 3.5511, 0.0], [0.0, 0.0, 4.9917]], "symbols": ["Al", "Al", "Al", "Cu", "Cu"], "fractional_positions": [[0.0, 0.0, 0.0], [0.33333, 0.66667, 0.35014], [0.66667, 0.33333, 0.64986], [0.33333, 0.66667, 0.84003], [0.66667, 0.33333, 0.15997]]}, "unused_percentage": "Where the design's additive is \"none\", nothing is added, and the percentage beside it has no effect.", "run_times": ["r²SCAN relaxation of the cell, 2 runs (5 atoms): 25 to 57 s each on 4 vCPUs (AMD EPYC).", "r²SCAN bands in the DFT code (5 atoms): 11 s on 16 vCPUs (AMD EPYC)."]}